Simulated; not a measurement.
{"formula": "Co4GeB", "space_group": "Pnma", "property": "plasma frequency and Fermi velocity", "method": {"name": "r²SCAN", "program": "The DFT code and BoltzTraP2 26.3.1", "known_error": "In our tests on 28 metals, its plasma frequencies missed the measured ones by 13% in the median and were mostly too high, most of all in the magnets Fe and FeSn, at 1.7 and 2.6 times the measured."}, "notes": ["BoltzTraP2 interpolated the bands from 621 irreducible k-points. The sums over the Fermi surface are at 300 K, without spin–orbit coupling. The plasma frequency is Drude's, unscreened. All electrons are taken to have one mean free path λ, which isn't calculated. Correlations that make electrons heavier are left out.", "These are the figures of the magnetic order that is given, and can change much with that order.", "The remaining notes are on the crystal's structure and ground state.", "r²SCAN puts the magnetic metals Cr, Fe and Co too low in energy beside many of their compounds, so one that has been made can seem unstable, most of all where that element is among its competing phases.", "r²SCAN can give a metal moments that are too large, or that the real one lacks, and can choose the wrong order."], "caution": "The crystal's structure or ground state is in some doubt; see the notes after the results.", "values": {"plasma_frequency_eV": 1.82, "rms_fermi_velocity_1e5_m_per_s": 1.67, "resistivity_times_mean_free_path_1e-16_ohm_m2": 26.7, "lowest_plasma_frequency_eV": 1.06, "highest_plasma_frequency_eV": 2.76, "resistivity_times_mean_free_path_along_best_axis_1e-16_ohm_m2": 12.2, "resistivity_times_mean_free_path_along_worst_axis_1e-16_ohm_m2": 65.8}, "structure": {"cell": {"a": 6.102, "b": 2.769, "c": 14.584}, "sites": [["Co", "4c", -0.0004, 0.25, 0.0645], ["Co", "4c", 0.3539, 0.25, 0.962], ["Co", "4c", 0.3775, 0.25, 0.144], ["Co", "4c", 0.4286, 0.25, 0.7062], ["Ge", "4c", 0.2501, 0.25, 0.3153], ["B", "4c", 0.2499, 0.25, 0.5587]], "relaxed_in": "r²SCAN", "starting_structure": "a calculated one from the Alexandria database"}, "ground_state": {"method": "r²SCAN", "program": "dft", "energy_above_hull_meV_per_atom": 83, "magnetic_order": "antiferromagnetic", "kind_of_order_is_decided_in_this_method": false}, "notes_on_the_results": {"notes": ["The plasma frequency is 2.76 eV along b, 1.08 along a and 1.06 along c, with a root mean square of 1.82. On their own k-mesh, these sums have 0.47 states per eV and atom at the Fermi level.", "The resistivity times λ is 12.2 × 10⁻¹⁶ Ω m² along b, 65.3 along a and 65.8 along c, with a harmonic mean of 26.7.", "The remaining notes are on the crystal's structure and ground state.", "The magnetic order is undecided, since the lowest states are too close to rank with confidence."]}, "run_times": {"this_property": ["r²SCAN single point with band energies, 9 runs (24 atoms, 360 k-points, spin-polarised): from 62 s (bands at 207 k-points) to 2.1 min (bands at 160 k-points) on 16 vCPUs (AMD EPYC), summing to 15 min.", "BoltzTraP2, band interpolation and Boltzmann transport, 3 runs (24 atoms, 34 bands): from 8 s (90 irreducible k-points) to 9 s (225 irreducible k-points) on 4 vCPUs (AMD EPYC), summing to 25 s.", "Together these used 4.0 vCPU-hours."]}}